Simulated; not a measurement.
{"formula": "La5Mg4In4", "space_group": "I4/m", "property": "relaxed structure and formation energy", "method": {"name": "r²SCAN", "program": "dft", "known_error": "On alloys and other crystals with few anions or none in our tests, it missed measured formation enthalpies by 0.05 eV per atom and volumes by 1.5% on average. Its competing phases and elements may have used any of our builds. Put on one zero, their energies agreed within 0.13 meV per atom in nine of ten, but about one magnetic run in fifty ended in another state."}, "notes": ["A learned potential took the relaxation's first steps, and DFT finished it. No distortion of lower symmetry was looked for, except any that an order of spins or orbitals brings, so the crystal may be unstable against one.", "The hull is built from a list of measured and predicted phases of these elements, in the same method. Most of those were relaxed by a learned potential and then loosely by DFT, which in a few left the potential's cell as it was.", "The states at the Fermi level are averaged over about 0.1 eV.", "A label such as La1 counts that element's sites, in the structure's order.", "The formation energy is relative to double hcp La, hcp Mg and tetragonal In.", "Our list of phases has no other structure of this formula, so none was compared."], "caution": "Some of these results are doubtful; see the notes after them.", "values": {"formation_energy_eV_per_atom": -0.445, "energy_above_hull_meV_per_atom": 61, "cohesive_energy_eV_per_atom": 3.22, "band_gap_eV": 0.0, "states_at_fermi_level_per_eV_per_atom": 0.62, "unenhanced_sommerfeld_coefficient_mJ_per_K2_per_mol_of_atoms": 1.47, "density_g_per_cm3": 5.35, "volume_Å3_per_atom": 29.86, "magnetic_order": "ferromagnetic", "kind_of_order_is_decided_in_this_method": true, "net_moment_μB_per_formula_unit": 2.54, "dimensions_of_bonding": 3, "is_polar": false, "nearest_neighbours_Å": {"Mg–In": 2.94, "La–In": 3.37}, "neighbours": {"La1": "4 In at 3.37 Å and 8 La at 3.91 Å [distorted cuboctahedron]", "La2": "5 In (1 at 3.38, 2 at 3.43 and 2 at 3.45 Å), 4 Mg (1 at 3.63, 2 at 3.70 and 1 at 3.75 Å) and 4 La (2 at 3.91 and 2 at 4.01 Å)", "Mg": "3 In (1 at 2.94 and 2 at 2.98 Å), 5 Mg (1 at 3.28 and 4 at 3.32 Å) and 4 La (1 at 3.63, 2 at 3.70 and 1 at 3.75 Å)", "In": "3 Mg (1 at 2.94 and 2 at 2.98 Å) and 6 La at 3.37 to 3.45 Å"}, "lowest_mixture_of_other_formulas": [{"formula": "LaMgIn", "space_group": "P-62m", "share_of_atoms": 0.831, "formation_energy_eV_per_atom": -0.542, "structure_is_by_analogy": true}, {"formula": "La3In", "space_group": "P6_3/mmc", "share_of_atoms": 0.123, "formation_energy_eV_per_atom": -0.392, "structure_is_by_analogy": true}, {"formula": "LaMg2", "space_group": "Fd-3m", "share_of_atoms": 0.046, "formation_energy_eV_per_atom": -0.15, "structure_is_from": "the Materials Project"}], "energy_above_that_mixture_meV_per_atom": 61}, "structure": {"cell": {"a": 12.786, "c": 4.75}, "sites": [["La", "2a", 0, 0, 0], ["La", "8h", 0.2962, 0.3677, 0], ["Mg", "8h", 0.1035, 0.5761, 0], ["In", "8h", 0.0555, 0.2576, 0]], "relaxed_in": "r²SCAN", "before_relaxation": {"source": "a calculated one from the Alexandria database", "space_group": "I4/m", "cell": {"a": 12.759, "c": 4.754}, "sites": [["La", "2a", 0, 0, 0], ["La", "8h", 0.2957, 0.3672, 0], ["Mg", "8h", 0.1038, 0.5765, 0], ["In", "8h", 0.0551, 0.2555, 0]]}}, "notes_on_the_results": {"notes": ["In a separate calculation of its elastic constants at 0 K, a strain lowered the structure's energy, so it came out mechanically unstable. These values are for it undistorted.", "The La₃In in the mixture lies 6 meV per atom below a measured form, which is in space group Pm-3m (COD 1538828).", "DFT often gives a metal weak moments that the real one lacks, so this one's may not be real."]}, "run_times": {"relaxation_and_ground_state": ["The learned potential PET-MAD, first guess at the structure, which DFT may not use (13 atoms): 11 s on 4 vCPUs (AMD EPYC).", "r²SCAN single point, 5 runs (13 atoms): from 8 s (81 k-points, light settings) to 45 s (80 k-points, spin-polarised, light settings) on 4 vCPUs (AMD EPYC), summing to 2.3 min.", "r²SCAN single point, 9 runs (spin-polarised): from 12 s (13 atoms, 96 k-points, light settings) to 91 s (26 atoms, 48 k-points, light settings) on 16 vCPUs (AMD EPYC), summing to 5.3 min.", "r²SCAN relaxation (13 atoms, 135 k-points, spin-polarised, 5 steps): 35 s on 16 vCPUs (AMD EPYC).", "r²SCAN single point with band energies (13 atoms, 324 k-points, bands at 101 k-points, spin-polarised): 31 s on 16 vCPUs (AMD EPYC).", "Together these used 1.9 vCPU-hours."]}}